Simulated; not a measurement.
{"formula": "BiMgO3", "space_group": "R3", "property": "refractive index and optical absorption", "method": {"name": "r²SCAN by independent particles, moved to HSE06's gap, without excitons, local fields, phonons or spin–orbit coupling", "program": "dft", "known_error": "In our tests on 54 crystals with direct gaps over 1.2 eV, it missed the refractive index measured below the gap by 3% on average, while Abbe numbers were about a quarter too high, and absorption near the edge was often only half the measured."}, "notes": ["If p, d or f levels of Bi form a band edge, spin–orbit coupling mixes them, which can brighten a weak or forbidden transition, though not one that parity forbids.", "The onsets share the error of HSE06's gap. In our tests on 150 semiconductors to which it gave 1 to 4 eV, HSE06 missed the measured gap by 0.3 eV on average, and was up to about 1 eV too narrow in ionic ones.", "Coordinates of k are in the reciprocal axes of the conventional cell.", "The remaining notes are on the crystal's structure and ground state.", "The gap in r²SCAN is typically 20 to 30% too narrow, by our tests."], "structure": {"cell": {"a": 5.542, "c": 14.216}, "sites": [["Bi", "3a", 0, 0, 0], ["Bi", "3a", 0, 0, 0.2738], ["Mg", "3a", 0, 0, 0.4829], ["Mg", "3a", 0, 0, 0.7745], ["O", "9b", 0.017, 0.313, 0.8731], ["O", "9b", 0.0289, 0.6151, 0.0435]], "relaxed_in": "r²SCAN", "starting_structure": "a calculated one from the Alexandria database"}, "values": {"refractive_index_at_long_wavelengths": 2.22, "electronic_permittivity": 4.93, "refractive_index_at_589_nm": 2.39, "refractive_index_at_589_nm_by_polarisation": {"across c": 2.4, "along c": 2.36}, "birefringence_at_long_wavelengths": 0.039, "birefringence_at_589_nm": 0.041, "abbe_number": null, "onset_of_direct_absorption_at_1_per_μm_eV": 2.63, "onset_above_band_gap_eV": 0.65, "onset_of_direct_absorption_at_10_per_μm_eV": 2.63, "direct_absorption_at_589_nm_per_μm": 0, "efficiency_of_an_ideal_solar_cell_0.5_μm_thick_by_direct_absorption_percent": 5.3}, "ground_state": {"method": "r²SCAN", "program": "dft", "energy_above_hull_meV_per_atom": 76, "magnetic_order": "none"}, "notes_on_the_results": {"notes": ["Every transition is moved up by 0.83 eV, which makes the least direct gap 2.63 eV, as in HSE06. The band gap in HSE06 is 1.98 eV, and without phonons nothing is absorbed between the two.", "The transition across r²SCAN's least direct gap, at a point near k = (0.3, −0.06, 0.12), is weak: its Kane energy 2|p|²/m is 0.38 eV, as a mean over polarisations (0.51 across c and 0.12 along c). No transition at that point up to 3.0 eV higher has a mean Kane energy of 1 eV. But absorption is strong just above that gap, so the transition across the least direct gap doesn't describe the edge.", "Up to 10 eV, the mean ε₂, smoothed, has peaks of 3.4 at 2.8 eV, 4.0 at 4.9 eV, 6.7 at 6.5 eV and 6.3 at 7.8 eV.", "The mean index rises by 0.3951 from 656 to 486 nm, for an Abbe number of 3.5, which doesn't count, since the crystal absorbs at or near those wavelengths.", "Sunlight (AM1.5G) offers 15.0 mA/cm² above the band gap of 1.98 eV, of which a film 500 nm thick on a mirror, with no reflection at its front, absorbs 3.5 by direct transitions. With only the radiative loss of a perfect absorber with that gap, a film's efficiency would be 5.3%. With so indirect a gap a real film also absorbs with a phonon's help, as silicon does, and could be far more efficient."]}, "run_times": {"this_property": ["HSE06 single point with band energies (10 atoms, 5×5×5 k-mesh, bands at 5 k-points): 26 s on 16 vCPUs (AMD EPYC).", "r²SCAN single point with independent-particle optics, 2 runs (10 atoms, 5×5×5 k-mesh): 10 s (1 k-point for the optics, 15 empty bands) and 7.8 min (29 empty bands) on 4 vCPUs (AMD EPYC).", "Together these used 39 vCPU-minutes."]}}